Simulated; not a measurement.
{"formula": "V3Si", "space_group": "Pm-3n", "property": "the elastic constants, and the bulk, shear and Young's moduli", "method": {"name": "small strains, starting from the crystal as relaxed in PBEsol", "program": "our DFT code", "run_in": "PBEsol", "as_run": ["Our DFT code strained the relaxed crystal, in PBEsol."], "in_general": "The cell is strained slightly along each independent direction, its atoms are relaxed, and the elastic constants are read from the stresses, in the ground state's own method and magnetic order. The moduli are Hill's means for a dense polycrystal at 0 K. They say how a perfect crystal gives at first, and nothing of when it yields or breaks. Our DFT code, VASP or ABINIT gives the forces and stresses, and our own scripts fit the constants to them. Outside our DFT code they also relax the atoms, and they correct VASP's stress for its cutoff."}, "notes": ["Our DFT code strained the relaxed crystal, in PBEsol."], "structure": {"cell": {"a": 4.649}, "sites": [["V", "6c", 0.25, 0, 0.5], ["Si", "2a", 0, 0, 0]], "relaxed_in": "PBEsol", "starting_structure": "a measured one from the Crystallography Open Database"}, "values": {"bulk_modulus_in_GPa": 212, "shear_modulus_in_GPa": 50, "Young's_modulus_in_GPa": 139}, "notes_on_the_results": {"notes": ["Elastic constants in GPa (atoms relaxed under strains of about 2%): C₁₁ = 248, C₁₂ = 193, C₄₄ = 75.0.", "A polycrystal, by Hill's mean: bulk modulus 212 GPa, shear modulus 50.1 GPa, Young's modulus 139 GPa, Poisson's ratio 0.39."]}, "run_times": {"this_calculation": ["Our DFT code, PBEsol relaxation in a fixed cell for the elastic constants, 2 runs (8 atoms, 15×15×15 k-mesh): 31 s (6 steps) and 44 s (7 steps) on 16 vCPUs (AMD EPYC)."]}}